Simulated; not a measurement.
{"formula": "CrPd4PtP", "space_group": "P4/mmm", "property": "electric field gradients and quadrupole couplings", "method": {"name": "r²SCAN", "program": "dft", "known_error": "In our tests on 74 crystals, none a known magnet or with a U, 83 quadrupole couplings lay typically 10% from the measured ones, but small ones can be far off, and in four salts with nearly degenerate d orbitals Fe's Mössbauer splittings were mostly 1.6 to 3 times too large."}, "notes": ["The gradients are for atoms at rest. Vzz is the tensor's principal value of largest size. A coupling is the size of eQVzz/h, for the isotope's tabulated quadrupole moment Q (Stone, IAEA, INDC(NDS)-0833, 2021).", "Spin–orbit coupling is left out, which can move the gradients at and beside Pt. In our tests it moved some heavy elements' by next to nothing, and Bi's in Bi₂Se₃ by over half.", "The gradients are those of the magnetic state, whose order, uneven filling of the orbitals or slight distortion can give a site a gradient or an asymmetry that the structure's symmetry forbids. Where it makes a site's atoms differ, the largest is given. An NQR line leaves out the hyperfine field of that order, which would split it.", "The remaining notes are on the crystal's structure and ground state.", "r²SCAN puts the magnetic metals Cr, Fe and Co too low in energy beside many of their compounds, so one that has been made can seem unstable, most of all where that element is among its competing phases.", "r²SCAN can give a metal moments that are too large, or that the real one lacks, and can choose the wrong order."], "caution": "Some of these results are doubtful; see the notes after them.", "values": {"sites": {"Cr": {"Vzz_1e21_V_per_m2": -1.13, "asymmetry": 0.0, "Vzz_axis": "along c", "isotope": "53Cr", "quadrupole_coupling_size_MHz": 4.1, "highest_NQR_line_MHz": 2.05}, "Pd": {"Vzz_1e21_V_per_m2": null}, "Pt": {"Vzz_1e21_V_per_m2": null}, "P": {"Vzz_1e21_V_per_m2": 1.28, "asymmetry": 0.0}}}, "structure": {"cell": {"a": 3.889, "c": 6.898}, "sites": [["Cr", "1a", 0, 0, 0], ["Pd", "4i", 0, 0.5, 0.2947], ["Pt", "1c", 0.5, 0.5, 0], ["P", "1d", 0.5, 0.5, 0.5]], "relaxed_in": "r²SCAN", "starting_structure": "a calculated one from the Open Quantum Materials Database"}, "ground_state": {"method": "r²SCAN", "program": "dft", "energy_above_hull_meV_per_atom": 31, "magnetic_order": "ferromagnetic"}, "notes_on_the_results": {"notes": ["In 10²¹ V/m², Vzz comes out as −1.58 (asymmetry 0.06) at Pd and −7.9 (asymmetry 0.00) at Pt. That isn't given as a value, since it's what is left of large parts that cancel, on which our codes have disagreed.", "At Cr, a coarser mesh of k-points changes the gradient by 6%.", "By Löwdin's projections, Cr's d orbitals hold 4.87 electrons, and dxy + dx²−y² − (dxz + dyz)/2 − dz² is −0.10, with z along the axis of Vzz. These counts move charge from anions to cations, so they compare only between sites with like neighbours, and to about 0.03 electron. A positive imbalance makes Vzz more positive, but uneven p orbitals, which aren't counted, often outweigh it.", "At P, a coarser mesh of k-points may change the gradient by up to a quarter, or by 0.04 × 10²¹ V/m² where it is small."]}, "run_times": {"this_property": ["r²SCAN single point with electric field gradients, 2 runs (7 atoms, spin-polarised): 27 s (1,728 k-points) and 43 s (3,600 k-points) on 16 vCPUs (AMD EPYC).", "r²SCAN single point (7 atoms, 1,024 k-points, spin-polarised): 89 s on 4 vCPUs (AMD EPYC).", "Together these used 25 vCPU-minutes."]}}